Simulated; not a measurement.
{"formula": "Mg3Ag2Ga3", "space_group": "Cmcm", "property": "optical response and colour of a metal", "method": {"name": "r²SCAN", "program": "dft", "known_error": "In our tests on 21 metals, its reflectance near 633 nm missed the measured one by 4 percentage points in the median, but by 19 to 28 in copper, TiN and AuAl₂, and in an earlier test by 38 in VN."}, "notes": ["The spectrum is that of independent particles, without local fields or spin–orbit coupling. The free electrons' damping isn't calculated, but taken as 0.1 eV. The transitions between bands are smeared by 0.1 eV, and their lifetimes, which would smooth peaks and dips, are left out.", "A reflectance is a flat surface's at normal incidence, and the colour is that of its mirror reflection in daylight. They and ε are means over polarisations. The film is free-standing and has that mean ε, and the sunlight is AM1.5G. The sphere is far smaller than the wavelength, and a value for a range is a mean over photon energy. The dip is the lowest clear local minimum from 390 to 750 nm, and its place is only rough.", "r²SCAN puts the filled d bands of Ag too high, so any transitions from them begin too low, in a true metal by some tenths of an eV.", "The lowest plasmon is taken as the first energy at which ε₁ rises through zero with an ε₂ under 2, or under 5 if that zero is sharp. The strongest peak of energy loss can lie far higher. Over 8 eV ε₁ often grazes zero, so the plasmon can be many eV wide, and another zero could have counted. Its energy hasn't been tested against measurement."], "values": {"unscreened_plasma_energy_of_free_electrons_eV": 5.5, "least_unscreened_plasma_energy_over_polarisations_eV": 5.12, "polarisation_of_plasmon_and_onset": "along a", "lowest_plasmon_eV": 12.21, "interband_onset_eV": null, "reflectance_percent": {"450 nm": 72, "550 nm": 68, "633 nm": 66, "650 nm": 66}, "permittivity_at_633_nm": {"ε1": -11, "ε2": 22}, "dip_in_reflectance": {"wavelength_nm": 630, "reflectance_percent": 66}, "interband_ε2": {"0.5 eV": 130, "0.75 eV": 73, "1 eV": 43, "1.25 eV": 34, "1.5 eV": 27, "2 eV": 22, "3 eV": 12, "5 eV": 2.4}, "plasmonic_quality_−ε1/ε2_at_633_nm": 0.51, "colour_CIELAB": {"L*": 86, "a*": 1, "b*": -3, "C*": 3}, "sunlight_absorbed_by_an_opaque_piece_percent": 26, "daylight_through_a_10_nm_film_percent": 18, "width_of_hyperbolic_range_eV": 0.0, "absorption_of_a_small_sphere_in_water_um2_per_um3": {"400 to 700 nm": 11, "700 to 1350 nm": 3.4}, "mean_interband_ε2_from_800_to_2500_nm": 56}, "structure": {"cell": {"a": 4.357, "b": 10.018, "c": 13.858}, "sites": [["Mg", "4c", 0, 0.164, 0.25], ["Mg", "8f", 0, 0.4232, 0.1127], ["Ag", "8f", 0, 0.2838, 0.605], ["Ga", "4c", 0, 0.8832, 0.25], ["Ga", "8f", 0, 0.1073, 0.0464]], "relaxed_in": "r²SCAN", "starting_structure": "a calculated one from the Alexandria database"}, "ground_state": {"method": "r²SCAN", "program": "dft", "energy_above_hull_meV_per_atom": 53, "magnetic_order": "none"}, "notes_on_the_results": {"notes": ["The free electrons' plasma energy is 5.50 eV (6.1 along a, 5.1 along b and 5.2 along c). The plasmon is given for light polarised along a, where the crystal conducts best. With the transitions between bands, the lowest plasmon lies at 12.21 eV, where that polarisation's ε₁ rises through zero and ε₂, with the free electrons' part, is 0.71.", "For light polarised along a, the ε₂ of the transitions between bands is already over 1 at 0.3 eV, the lowest energy that is looked at, so no onset is given. A clear window, in which it stays under 1 just above the plasmon, is looked for only where the plasmon lies under 5 eV.", "At 633 nm, by axis, ε is −1.8 + 21i along a, −16 + 25i along b and −17 + 21i along c. Depending on the polarisation, it reflects 56% along a, 71% along b and 72% along c, a contrast of 16 points.", "The absorption of a small sphere of it in water has no strong, clear peak between 0.5 and 5 eV, but rises to 162 μm² per μm³ by 5 eV. The sphere's plasmon needs ε₁ near −3.5 and a small ε₂."]}, "run_times": {"this_property": ["r²SCAN single point with independent-particle optics (16 atoms, 240 k-points, 120-point k-mesh for the optics, 198 bands, k·p interpolation between the k-points): 79 s on 16 vCPUs (Intel Xeon)."]}}